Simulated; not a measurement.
{"material": "HfO2 with Ca on 3.12% of the cation sites and compensating vacancies on 1.56% of the O sites, stress-free", "series": ["Fluorite oxides with 1 Ca on cation sites and 1 anion vacancy, in a cell of 32 formula units, stress-free: the host changes", "HfO2 with 1 X on cation sites and 1 anion vacancy, in a cell of 32 formula units, stress-free: the element X changes", "HfO2 with n Ca on cation sites and n anion vacancies, in a cell of 32 formula units, stress-free: the number n changes"], "method": "Plane-wave PAW DFT in our DFT code, with static nuclei, in a neutral periodic cell of 32 formula units, Hf31CaO63. Structures were searched with the learned potential PET-MAD, which also proposed the steps, and relaxed on r²SCAN+rVV10's forces at the k-point (¼, ¼, ¼). Values in r²SCAN, PBEsol and LDA are each relaxed again in that functional, on its own lattice, and HSE06's are single points on the r²SCAN+rVV10 structures. Energies, gaps and charges are taken on four k-points that include Γ, after a search for lower electronic states, which also tries spin in the main method, and in the others if the gap is narrow. A gap is between the last filled and the first empty level there, a defect's included. The smooth cutoff is centred at 570 eV, or 510 eV in HSE06. The cell's edges are free and its angles held, but for the monoclinic phase's own. The polar phase's long axis is a, its polar and spacer layers alternate along b, and its polar axis is c. Space groups are those of the pure oxides. Each phase was tested for a plateau by relaxing its atoms further, towards 0.001 eV/Å, and then its cell if they moved, and any fall of over 0.5 meV per formula unit was kept. The cations are in one fixed quasi-random arrangement. Coordinations are Hoppe's effective ones, with their weighted bond lengths. PET-MAD tried each compensating vacancy or guest anion on each site in turn, separately in each stress-free phase. The search for the tetragonal phase leans against forms in which Hf and Zr lose their eighth bond, and of two searches for a sevenfold phase, one that keeps it whole is preferred to one that half collapses. Two cells' levels are lined up by the mean electrostatic potential at their O atoms. There is no vibrational, surface or interface energy.", "known_errors": ["The checks against measurements give mean differences, for r²SCAN+rVV10 unless another method is named. Our marks were set beforehand. A value's is in brackets, and changes between compositions or stresses have to be within 50% of their size, with 80% going the right way.", "The polar phase's lattice constants, against measured ones of HfO2 with Ce, Y or Zr and of ZrO2: 0.6% off on 16 values (mark 1%). This met our marks.", "The HSE06 gap, against a film of Hf0.5Zr0.5O2: 6% too high on 1 value (mark 10%). This met our marks.", "The tetragonal phase's energy over the monoclinic's at 0 K, against the heats of that change in hot HfO2 and ZrO2: 28% too high on 2 values (mark 30%); the change is 98% off. This missed our marks.", "Whether the dopants with which one lab found a high remanent polarisation (Y, La, Sr, Ba, Nd, Sm and Er) favour polar over monoclinic HfO2, at 6.25%, more than those with a low one (Al, Ga, In, Mg, Co and Ni): 42 of 42 pairs go the right way. This met our marks. The order within either group wasn't tested.", "Which way HfO2's phases move with more Y, Sr, Ba, Mg or Ce, against experiment: 5 of 6 go the right way. This met our marks. The wrong one is Mg's.", "Other dopants weren't checked, nor the effects of vacancies or strain.", "VASP's r²SCAN+rVV10 differs by 6% on 23 energies (of 36 meV per formula unit on average).", "In undoped crystals, on 33 energies (of 47 meV per formula unit on average), the differences from the RPA are 6% for r²SCAN+rVV10, 33% for r²SCAN, 13% for PBEsol, 35% for LDA and 50% for HSE06.", "A doped cell's stress-free phases are searched twice, the second time harder. So a lower form may remain.", "Another quasi-random arrangement of the dopants changed 84 energies between phases by 24% on average, and 28 meV per formula unit at most."], "doubts": ["Some of these results are doubtful; see the notes after them."], "energy_over_the_polar_phase_meV_per_formula_unit": {"monoclinic (P2₁/c)": {"r²SCAN+rVV10": -38.4, "r²SCAN": -55.5, "PBEsol": -54.5, "LDA": -43.2, "HSE06": -64.5, "methods_agree_on_the_sign": "yes"}, "antipolar orthorhombic (Pbca)": {"r²SCAN+rVV10": -17.7, "r²SCAN": -14.5, "PBEsol": -14.8, "LDA": -16.2, "HSE06": -12.3, "methods_agree_on_the_sign": "yes"}, "tetragonal (P4₂/nmc)": {"r²SCAN+rVV10": 57.4, "r²SCAN": 52.1, "PBEsol": 53.3, "LDA": 45.5, "HSE06": 54.1, "methods_agree_on_the_sign": "yes"}, "non-polar orthorhombic (Pbcn)": {"r²SCAN+rVV10": 86.2, "r²SCAN": 43.6, "PBEsol": 81.2, "HSE06": 21.8, "methods_agree_on_the_sign": "yes among these, but there is no value in LDA"}}, "lowest_of_these": {"r²SCAN+rVV10": "monoclinic", "r²SCAN": "monoclinic", "PBEsol": "monoclinic", "LDA": "monoclinic", "HSE06": "monoclinic"}, "changes": {"from": "HfO2, stress-free", "the monoclinic (P2₁/c) phase's energy over the polar phase's, in meV per formula unit": {"r²SCAN+rVV10": 5.8, "r²SCAN": 6.2, "PBEsol": 6.3, "LDA": 6.4, "HSE06": 4.8, "methods_agree_on_the_sign": "yes"}, "the antipolar orthorhombic (Pbca) phase's energy over the polar phase's, in meV per formula unit": {"r²SCAN+rVV10": 2.1, "r²SCAN": 1.5, "PBEsol": 1.9, "LDA": 2.4, "HSE06": 1.1, "methods_agree_on_the_sign": "too close to tell"}, "the tetragonal (P4₂/nmc) phase's energy over the polar phase's, in meV per formula unit": {"r²SCAN+rVV10": -23.9, "r²SCAN": -30.6, "PBEsol": -22.0, "LDA": -22.8, "HSE06": -23.1, "methods_agree_on_the_sign": "yes"}, "the non-polar orthorhombic (Pbcn) phase's energy over the polar phase's, in meV per formula unit": {"r²SCAN+rVV10": 20.3, "r²SCAN": 23.2, "PBEsol": 18.6, "HSE06": 25.9, "methods_agree_on_the_sign": "yes among these, but there is no value in LDA"}, "the polar phase's gap, in eV": {"r²SCAN+rVV10": -0.93, "r²SCAN": -0.84, "PBEsol": -0.74, "LDA": -0.78, "HSE06": -0.93, "methods_agree_on_the_sign": "yes"}, "the polar phase's last filled and first empty levels, in eV": {"HSE06": [0.01, -0.92]}}, "phases": {"polar orthorhombic (Pca2₁)": {"search": "PET-MAD relaxed 91 starts, of which 91 kept this phase, and r²SCAN+rVV10 refined 8.", "r²SCAN+rVV10": {"a_b_c_A": [5.235, 5.021, 5.063], "volume_per_cation_site_A3": 33.27, "by_element": {"Ca": {"coordination": 5.9, "bond_A": 2.293, "bader_charge_e": 1.58}, "Hf": {"coordination": 6.7, "bond_A": 2.128, "bader_charge_e": 2.73}, "O": {"coordination": 3.4, "bond_A": 2.13, "bader_charge_e": -1.37}}, "mean_anion_shifts_from_fluorite_A": {"tetragonal_along_a": 0.343, "polar_along_c": 0.277, "antipolar_along_c": 0.277}, "rms_shift_from_the_pure_phase_A": 0.08}, "r²SCAN": {"a_b_c_A": [5.251, 5.034, 5.079]}, "PBEsol": {"a_b_c_A": [5.232, 5.021, 5.061]}, "LDA": {"a_b_c_A": [5.185, 4.981, 5.017]}, "gap_eV": {"r²SCAN+rVV10": 4.05, "r²SCAN": 4.14, "PBEsol": 3.64, "LDA": 3.59, "HSE06": 5.21}, "lowest_sites_found": [{"what": "anion vacancy", "bonded_sites": ["Ca", "Hf", "Hf"], "nearest_dopant_A": 2.0}]}, "monoclinic (P2₁/c)": {"search": "PET-MAD relaxed 91 starts, of which 91 kept this phase, and r²SCAN+rVV10 refined 10.", "r²SCAN+rVV10": {"a_b_c_A": [5.275, 5.103, 5.186], "angles_deg": [90.0, 90.0, 99.3], "volume_per_cation_site_A3": 34.44, "by_element": {"Ca": {"coordination": 5.9, "bond_A": 2.264, "bader_charge_e": 1.57}, "Hf": {"coordination": 6.6, "bond_A": 2.123, "bader_charge_e": 2.72}, "O": {"coordination": 3.4, "bond_A": 2.127, "bader_charge_e": -1.36}}}, "r²SCAN": {"a_b_c_A": [5.304, 5.126, 5.186], "angles_deg": [90.0, 90.0, 99.5]}, "PBEsol": {"a_b_c_A": [5.283, 5.109, 5.18], "angles_deg": [90.0, 90.0, 99.7]}, "LDA": {"a_b_c_A": [5.227, 5.06, 5.145], "angles_deg": [90.0, 90.0, 99.6]}, "gap_eV": {"r²SCAN+rVV10": 4.25, "r²SCAN": 4.35, "PBEsol": 3.83, "LDA": 3.75, "HSE06": 5.4}, "last_filled_and_first_empty_levels'_shifts_from_the_polar_phase_eV": {"HSE06": [0.04, 0.23]}, "lowest_sites_found": [{"what": "anion vacancy", "bonded_sites": ["Ca", "Hf", "Hf"], "nearest_dopant_A": 2.1}]}, "antipolar orthorhombic (Pbca)": {"search": "PET-MAD relaxed 91 starts, of which 91 kept this phase, and r²SCAN+rVV10 refined 4.", "r²SCAN+rVV10": {"a_b_c_A": [5.226, 4.995, 5.069], "volume_per_cation_site_A3": 33.08, "by_element": {"Ca": {"coordination": 6.0, "bond_A": 2.299, "bader_charge_e": 1.58}, "Hf": {"coordination": 6.7, "bond_A": 2.13, "bader_charge_e": 2.73}, "O": {"coordination": 3.4, "bond_A": 2.131, "bader_charge_e": -1.37}}}, "r²SCAN": {"a_b_c_A": [5.236, 5.011, 5.084]}, "PBEsol": {"a_b_c_A": [5.224, 4.995, 5.067]}, "LDA": {"a_b_c_A": [5.182, 4.952, 5.022]}, "gap_eV": {"r²SCAN+rVV10": 4.3, "r²SCAN": 4.44, "PBEsol": 3.86, "LDA": 3.77, "HSE06": 5.45}, "last_filled_and_first_empty_levels'_shifts_from_the_polar_phase_eV": {"HSE06": [-0.09, 0.15]}, "lowest_sites_found": [{"what": "anion vacancy", "bonded_sites": ["Ca", "Hf", "Hf"], "nearest_dopant_A": 2.0}]}, "tetragonal (P4₂/nmc)": {"search": "PET-MAD relaxed 91 starts, of which 89 kept this phase, and r²SCAN+rVV10 refined 13.", "r²SCAN+rVV10": {"a_b_c_A": [5.167, 5.061, 5.061], "volume_per_cation_site_A3": 33.08, "by_element": {"Ca": {"coordination": 6.6, "bond_A": 2.325, "bader_charge_e": 1.58}, "Hf": {"coordination": 6.6, "bond_A": 2.134, "bader_charge_e": 2.74}, "O": {"coordination": 3.3, "bond_A": 2.137, "bader_charge_e": -1.37}}, "rms_shift_from_the_pure_phase_A": 0.17, "share_of_Hf_and_Zr_with_eight_bonds_of_those_that_vacancies_allow": 0.92}, "r²SCAN": {"a_b_c_A": [5.204, 5.087, 5.072]}, "PBEsol": {"a_b_c_A": [5.159, 5.059, 5.06]}, "LDA": {"a_b_c_A": [5.094, 5.014, 5.014]}, "gap_eV": {"r²SCAN+rVV10": 4.72, "r²SCAN": 4.73, "PBEsol": 4.23, "LDA": 4.16, "HSE06": 5.88}, "last_filled_and_first_empty_levels'_shifts_from_the_polar_phase_eV": {"HSE06": [-0.05, 0.62]}, "lowest_sites_found": [{"what": "anion vacancy", "bonded_sites": ["Ca", "Hf", "Hf", "Hf"], "nearest_dopant_A": 2.1}]}, "non-polar orthorhombic (Pbcn)": {"search": "PET-MAD relaxed 91 starts, of which 91 kept this phase, and r²SCAN+rVV10 refined 4.", "r²SCAN+rVV10": {"a_b_c_A": [5.681, 4.925, 5.206], "volume_per_cation_site_A3": 36.42, "by_element": {"Ca": {"coordination": 5.0, "bond_A": 2.26, "bader_charge_e": 1.59}, "Hf": {"coordination": 5.8, "bond_A": 2.077, "bader_charge_e": 2.73}, "O": {"coordination": 2.9, "bond_A": 2.08, "bader_charge_e": -1.37}}}, "r²SCAN": {"a_b_c_A": [5.727, 4.919, 5.232]}, "PBEsol": {"a_b_c_A": [5.693, 4.923, 5.207]}, "gap_eV": {"r²SCAN+rVV10": 4.14, "r²SCAN": 4.21, "PBEsol": 3.82, "HSE06": 5.3}, "last_filled_and_first_empty_levels'_shifts_from_the_polar_phase_eV": {"HSE06": [-0.29, -0.2]}, "lowest_sites_found": [{"what": "anion vacancy", "bonded_sites": ["Ca", "Hf", "Hf"], "nearest_dopant_A": 2.0}]}}, "r²SCAN+rVV10_structure_of_the_polar_phase": {"cell_A": [[10.47, 0.0, 0.0], [0.0, 10.042, 0.0], [0.0, 0.0, 10.126]], "fractional_positions": {"Ca": "0.0120 0.0076 0.0052", "Hf": "0.0179 0.0094 0.4982; 0.9854 0.2406 0.2474; 0.9854 0.2408 0.7508; 0.0166 0.5128 0.0026; 0.0186 0.5046 0.4963; 0.9851 0.7413 0.2535; 0.9904 0.7327 0.7319; 0.2326 0.0105 0.2505; 0.2318 0.0096 0.7520; 0.2635 0.2393 0.9985; 0.2669 0.2399 0.4999; 0.2348 0.5098 0.2487; 0.2345 0.5067 0.7517; 0.2676 0.7447 0.9995; 0.2699 0.7435 0.5001; 0.5174 0.0111 0.9992; 0.5183 0.0106 0.4992; 0.4827 0.2416 0.2496; 0.4839 0.2402 0.7490; 0.5113 0.5051 0.0014; 0.5170 0.5084 0.5018; 0.4825 0.7425 0.2515; 0.4838 0.7427 0.7499; 0.7364 0.0137 0.2461; 0.7367 0.0115 0.7469; 0.7672 0.2426 0.9997; 0.7685 0.2415 0.4997; 0.7338 0.5062 0.2535; 0.7342 0.5086 0.7536; 0.7484 0.7370 0.0107; 0.7650 0.7426 0.5015", "O": "0.1360 0.1509 0.1297; 0.1183 0.1469 0.3761; 0.1328 0.1435 0.6228; 0.1260 0.1572 0.8694; 0.0657 0.4151 0.1809; 0.1856 0.4098 0.4292; 0.0678 0.4112 0.6786; 0.1853 0.4162 0.9348; 0.1327 0.6496 0.1238; 0.1188 0.6447 0.3748; 0.1354 0.6436 0.6216; 0.1113 0.6472 0.8721; 0.0712 0.9086 0.2028; 0.1885 0.9140 0.4390; 0.0635 0.9110 0.6840; 0.1837 0.9022 0.9219; 0.3843 0.1048 0.1234; 0.3691 0.1057 0.3749; 0.3844 0.1054 0.6243; 0.3694 0.1025 0.8747; 0.3180 0.3416 0.1809; 0.4355 0.3395 0.4325; 0.3172 0.3399 0.6809; 0.4334 0.3386 0.9287; 0.3829 0.6054 0.1264; 0.3680 0.6056 0.3755; 0.3846 0.6050 0.6259; 0.3644 0.6071 0.8754; 0.3202 0.8423 0.1792; 0.4361 0.8411 0.4297; 0.3182 0.8399 0.6804; 0.4398 0.8397 0.9313; 0.6307 0.1468 0.1233; 0.6194 0.1453 0.3728; 0.6336 0.1467 0.6232; 0.6165 0.1445 0.8740; 0.5663 0.4096 0.1812; 0.6841 0.4104 0.4319; 0.5686 0.4120 0.6840; 0.6853 0.4161 0.9335; 0.6283 0.6418 0.1309; 0.6164 0.6461 0.3786; 0.6357 0.6451 0.6293; 0.6113 0.6432 0.8790; 0.5745 0.9056 0.1745; 0.6863 0.9104 0.4273; 0.5692 0.9103 0.6787; 0.6986 0.9112 0.9283; 0.8746 0.1161 0.1292; 0.8699 0.1036 0.3753; 0.8844 0.1062 0.6229; 0.8622 0.1156 0.8689; 0.8185 0.3455 0.1792; 0.9340 0.3394 0.4282; 0.8163 0.3424 0.6782; 0.9303 0.3523 0.9241; 0.8788 0.6074 0.1243; 0.8660 0.6061 0.3757; 0.8842 0.6002 0.6236; 0.8676 0.6424 0.8770; 0.8276 0.8483 0.1650; 0.9354 0.8357 0.4363; 0.8214 0.8407 0.6828"}}, "notes_on_the_results": {"doubts": ["Of the Hf and Zr that could have eight bonds in the tetragonal cell, fewer keep them in r²SCAN (44%) than in r²SCAN+rVV10 (92%). So that cell has distorted there, and part of the difference between the functionals is one of structure.", "In LDA, the Pbcn phase relaxed to a structure nearer to the polar phase. It ended 0.08 Å rms from the pure polar phase, with 0 atoms over 0.7 Å from its sites, and 5% of the way to the antipolar phase."]}, "run_times": ["one phase's search with PET-MAD, and its r²SCAN+rVV10 relaxations in our DFT code, 10 runs (95 atoms): 480 to 2,834 s each on 4 vCPUs (AMD EPYC).", "tighter r²SCAN+rVV10 relaxations of the phases in our DFT code, 5 runs (95 atoms): 109 to 171 s each on 8 vCPUs (Intel Xeon).", "r²SCAN+rVV10 single points in our DFT code, with a search for lower electronic states and Bader charges (95 atoms): 1,240 s on 8 vCPUs (AMD EPYC).", "the phases, bands and saddle relaxed again in r²SCAN, in our DFT code, with steps from PET-MAD (95 atoms): 2,630 s on 4 vCPUs (AMD EPYC).", "tighter r²SCAN relaxations of the phases in our DFT code (95 atoms): 724 s on 8 vCPUs (Intel Xeon).", "r²SCAN single points in our DFT code, with a search for lower electronic states (95 atoms): 617 s on 16 vCPUs (Intel Xeon 6975P-C).", "the phases, bands and saddle relaxed again in PBEsol, in our DFT code, with steps from PET-MAD (95 atoms): 1,438 s on 4 vCPUs (AMD EPYC).", "tighter PBEsol relaxations of the phases in our DFT code (95 atoms): 271 s on 8 vCPUs (Intel Xeon).", "PBEsol single points in our DFT code, with a search for lower electronic states (95 atoms): 151 s on 8 vCPUs (AMD EPYC).", "the phases, bands and saddle relaxed again in LDA, in our DFT code, with steps from PET-MAD (95 atoms): 4,028 s on 4 vCPUs (AMD EPYC).", "tighter LDA relaxations of the phases in our DFT code (95 atoms): 240 s on 8 vCPUs (Intel Xeon).", "LDA single points in our DFT code, with a search for lower electronic states (95 atoms): 156 s on 8 vCPUs (AMD EPYC).", "HSE06 single points in our DFT code, with a search for lower electronic states (95 atoms): 82 s on one H200.", "r²SCAN+rVV10 single points in our DFT code, with a search for lower electronic states (95 atoms): 83 s on 16 vCPUs (AMD EPYC).", "HSE06 single points in our DFT code, with a search for lower electronic states, 2 runs (95 atoms): 52 to 80 s each on one H100."]}